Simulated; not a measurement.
{"formula": "In2O3", "crystal": "In2O3", "space_group": "Ia-3", "property": "how much a point defect lowers the lattice thermal conductivity", "of": {"defect": "P on O's site", "site": "48e (0.0954, 0.1402, 0.6321)", "charge": 3, "unpaired_electrons": 0, "guest's_distance_from_that_site_in_r²SCAN_Å": 1.74, "masses_amu": {"P": 31.0, "O": 16.0}, "1e20_per_cm3_as_percent_of_the_atoms": 0.13}, "series": ["Defects on O's site in In2O3, at a charge of +3, as scatterers of heat", "P on O's site in In2O3, at each charge, as a scatterer of heat", "P on O's site in different crystals, at a charge of +3, as a scatterer of heat"], "method": {"programs": "VASP 6.6.1 for the forces, phono3py 4.13 for three-phonon scattering and the Boltzmann equation, FourPhonon 1.3 for four-phonon scattering, and our own scripts for the sum over the three lowest branches, isotope scattering (by Tamura's formula), relaxations, force constants and T-matrix", "steps": ["The defect's spin and starting structure were taken from a separate search of ours in VASP, among several structures. By that search's energies in r²SCAN, set against HSE06's band edges, this is its stable charge for Fermi levels from 1.87 to 2.13 eV above the valence-band top, in a gap of 2.61 eV.", "It was relaxed in r²SCAN in supercells of 80 and 160 sites, and from r²SCAN's structure in HSE06 and in PBEsol in 80, each at that method's own lattice constants, in a uniform background charge. Its distances and stretching constants are given for the large supercell in r²SCAN, and for the small one in the other two.", "In each of those, force constants were calculated for the guest and its first neighbours, and for any far-moved or spin-bearing atoms and their neighbours, by moves of ±0.02 Å, with symmetry used for equivalent atoms. In r²SCAN's large supercell it was also done for 2 atoms at the ends of the bonds beyond those that the strain weakens most, and every method takes their part from there. HSE06 and PBEsol take the change from the small supercell to the large one from r²SCAN. Further out, to about 9 Å, the change in the force constants comes from the defect's strain and the pure crystal's third-order constants.", "Each phonon's rate of scattering is the T-matrix's, which holds to all orders for one defect in an endless crystal (after Mingo and others, 2010). It's averaged over the defect's orientations, multiplied by the concentration, and added to the phonon's other rates. A rate that is given for a frequency is a weighted mean over the phonons within about 12% of it, each scaled to it as the fourth power (or within about 20% and as the square, for the pure crystal's). So near a sharp resonance it can be far from the rate at that very frequency. Mass and bonds interfere, so their separate parts don't add up to the whole. A resonance here is a frequency at which one scattering channel's phase shift rises through an odd multiple of π/2, where that channel scatters as strongly as it can. It may be sharp or very broad, and is counted only if the shift goes on by at least 0.1π before it falls back. The shifts are found with the crystal's spectrum smoothed over about 0.2% of its highest frequency, so a resonance that needs a sharper feature of that spectrum, such as a flat band's edge, isn't counted. In 200 tests on coarser grids of frequencies and wavevectors, 96% gave the same result within 3%. In the others the lowest resonance moved by up to 60%, or was found on only one grid.", "The pure crystal was relaxed in each method, at 0 K and with no thermal expansion. HSE06's was relaxed in r²SCAN with the hybrid's change in the forces and stress added, as found in a supercell of 80 atoms.", "Its harmonic force constants come from moving each atom by ±0.02 Å, in r²SCAN in a supercell of 160 atoms. HSE06's and PBEsol's are those, plus the method's own difference from r²SCAN in 80 atoms. Each supercell has one k-point, away from Γ, and a cutoff of 420 eV. The dipoles' long-range part has VASP's Born charges in PBEsol, and the electronic permittivity in r²SCAN from our DFT code. It's multiplied by 1.06 in HSE06 and 0.88 in PBEsol, as fitted to their distant force constants.", "Its third- and fourth-order constants were fitted to the forces in small, randomly shaken supercells, in r²SCAN and in PBEsol. HSE06 has no fit of its own. It takes r²SCAN's, with the third order multiplied by 1.03, the ratio of the two methods' cubic forces in one shaken supercell.", "The conductivity is the lattice's alone, with three-phonon, four-phonon and natural isotope scattering, and is a mean over directions unless one is named. Relaxation times were summed over a mesh of 343 wavevectors, except in the three lowest branches, which our own script summed over 6,000 distinct ones that crowd towards Γ. There the three- and four-phonon rates are interpolated, with the three-phonon ones near Γ calculated on meshes two and four times as fine. For longer waves than were calculated, both are taken to fall as the square of the frequency. What the full solution of the Boltzmann equation adds to the relaxation times' result was taken from a mesh of 125 wavevectors, and the tunnelling between branches was added."], "known_error": "This method missed our pass mark against measurements at 300 K. For 11 impurities that give few free carriers, r²SCAN's added thermal resistivity is typically off by a factor of 1.6, either way, where the mark was 1.5. The worst three are off by 2.5 to 3, and the conductivity itself typically by 22%. Of 21 pairs of their samples that differ clearly, 15 are in the right order. A twelfth impurity gave no result. No oxide is in that check. It's much worse for dopants that give free carriers. For five in Si, 3C-SiC and GaN, the measured added resistivity is typically four times r²SCAN's, and can be far more, probably because the carriers' own scattering is left out. So these values aren't those of a crystal with that many free carriers. The change in the force constants is cut off beyond the nearest atoms, in every method alike. Against r²SCAN's own forces for a frozen sound wave, on ten dopants, that put the bonds' part of the scattering off by about 10% in the middle of the acoustic band, and by a typical factor of 1.5 (2.7 at worst) at the lowest frequencies tested, either way. Against published calculations of 12 defects, r²SCAN's added resistivity is within 40% for nine. For three shallow dopants it's about two to four times smaller than theirs, which we haven't explained."}, "results": {"r²SCAN": {"mean_conductivity_at_300_K_without_free_carriers_W_per_m_K": {"pure": 12.9, "1e17 per cm³": 12.9, "1e18 per cm³": 12.7, "1e19 per cm³": 11.3, "1e20 per cm³": 7.18, "1e21 per cm³": 3.33}, "defects_per_cm3_that_lower_it_by": {"a tenth": 7.7e+18, "half": 1.4e+20}, "with_1e20_defects_per_cm3": {"fall_at_300_K_percent": 44, "added_thermal_resistivity_at_300_K_m_K_per_kW": 62, "conductivity_at_300_K_with_part_of_the_scattering_W_per_m_K": {"the change of mass alone": 12.9, "the change of the bonds alone": 7.22}, "other_conductivities_W_per_m_K": {"at 200 K": {"pure": 22.4, "with_defects": 9.84}, "at 400 K": {"pure": 9.29, "with_defects": 5.88}, "at 600 K": {"pure": 6.12, "with_defects": 4.45}, "with boundaries that limit free paths to 20 nm, at 300 K": {"pure": 3.85, "with_defects": 2.74}, "with boundaries that limit free paths to 100 nm, at 300 K": {"pure": 6.41, "with_defects": 3.72}, "with boundaries that limit free paths to 1000 nm, at 300 K": {"pure": 10.1, "with_defects": 5.29}}, "below_which_half_of_the_heat_is_carried_by_relaxation_times_at_300_K": {"frequency_THz": {"pure": 1.6}, "free_path_nm": {"pure": 140}}, "mean_scattering_rates_of_phonons_at_300_K_per_ns": {"0.5 THz": {"by_the_defects": 0.36, "by_their_mass_alone": 0.00026, "by_their_bonds_alone": 0.36, "in_the_pure_crystal": 4.0}, "1 THz": {"by_the_defects": 7.3, "by_their_mass_alone": 0.0041, "by_their_bonds_alone": 7.2, "in_the_pure_crystal": 14}, "1.5 THz": {"by_the_defects": 75, "by_their_mass_alone": 0.02, "by_their_bonds_alone": 71, "in_the_pure_crystal": 30}, "2 THz": {"by_the_defects": 220, "by_their_mass_alone": 0.065, "by_their_bonds_alone": 220, "in_the_pure_crystal": 52}, "3 THz": {"by_the_defects": 180, "by_their_mass_alone": 0.24, "by_their_bonds_alone": 180, "in_the_pure_crystal": 110}, "4 THz": {"by_the_defects": 170, "by_their_mass_alone": 0.32, "by_their_bonds_alone": 170, "in_the_pure_crystal": 190}}}, "lowest_resonance": {"frequency_THz": 1.8}, "the_guest's_neighbours": [{"to": "2 O", "distance_Å": 1.63, "stretching_constant_eV_per_Å2": 20.3}, {"to": "1 In", "distance_Å": 2.46, "stretching_constant_eV_per_Å2": 9.4}, {"to": "1 In", "distance_Å": 2.78, "stretching_constant_eV_per_Å2": 3.6}, {"to": "1 In", "distance_Å": 3.44, "stretching_constant_eV_per_Å2": 0.6}, {"to": "1 In", "distance_Å": 3.77, "stretching_constant_eV_per_Å2": 0.4}], "O's_neighbours_in_the_pure_crystal": [{"to": "1 In", "distance_Å": 2.14, "stretching_constant_eV_per_Å2": 6.1}, {"to": "1 In", "distance_Å": 2.19, "stretching_constant_eV_per_Å2": 4.3}, {"to": "1 In", "distance_Å": 2.21, "stretching_constant_eV_per_Å2": 3.6}, {"to": "1 In", "distance_Å": 2.23, "stretching_constant_eV_per_Å2": 3.3}], "principal_stiffnesses_against_moving_that_atom_alone_eV_per_Å2": {"P": [16.3, 25.3, 32.5], "O in the pure crystal": [8.9, 9.8, 16.5]}}, "HSE06": {"mean_conductivity_at_300_K_without_free_carriers_W_per_m_K": {"pure": 12.3, "1e17 per cm³": 12.3, "1e18 per cm³": 12.1, "1e19 per cm³": 11.0, "1e20 per cm³": 7.35, "1e21 per cm³": 3.52}, "defects_per_cm3_that_lower_it_by": {"a tenth": 9.7e+18, "half": 1.9e+20}, "with_1e20_defects_per_cm3": {"fall_at_300_K_percent": 40, "added_thermal_resistivity_at_300_K_m_K_per_kW": 55, "conductivity_at_300_K_with_part_of_the_scattering_W_per_m_K": {"the change of mass alone": 12.3, "the change of the bonds alone": 7.4}, "other_conductivities_W_per_m_K": {"at 200 K": {"pure": 21.1, "with_defects": 10.2}, "at 400 K": {"pure": 8.93, "with_defects": 5.98}, "at 600 K": {"pure": 5.99, "with_defects": 4.54}, "with boundaries that limit free paths to 20 nm, at 300 K": {"pure": 3.85, "with_defects": 2.81}, "with boundaries that limit free paths to 100 nm, at 300 K": {"pure": 6.29, "with_defects": 3.84}, "with boundaries that limit free paths to 1000 nm, at 300 K": {"pure": 9.77, "with_defects": 5.49}}, "below_which_half_of_the_heat_is_carried_by_relaxation_times_at_300_K": {"frequency_THz": {"pure": 1.6}, "free_path_nm": {"pure": 130}}, "mean_scattering_rates_of_phonons_at_300_K_per_ns": {"0.5 THz": {"by_the_defects": 0.28, "by_their_mass_alone": 0.00025, "by_their_bonds_alone": 0.28, "in_the_pure_crystal": 4.2}, "1 THz": {"by_the_defects": 5.5, "by_their_mass_alone": 0.0038, "by_their_bonds_alone": 5.5, "in_the_pure_crystal": 14}, "1.5 THz": {"by_the_defects": 49, "by_their_mass_alone": 0.019, "by_their_bonds_alone": 47, "in_the_pure_crystal": 32}, "2 THz": {"by_the_defects": 210, "by_their_mass_alone": 0.06, "by_their_bonds_alone": 200, "in_the_pure_crystal": 55}, "3 THz": {"by_the_defects": 180, "by_their_mass_alone": 0.23, "by_their_bonds_alone": 180, "in_the_pure_crystal": 120}, "4 THz": {"by_the_defects": 170, "by_their_mass_alone": 0.29, "by_their_bonds_alone": 170, "in_the_pure_crystal": 210}}}, "lowest_resonance": {"frequency_THz": 2.0}, "the_guest's_neighbours": [{"to": "2 O", "distance_Å": 1.62, "stretching_constant_eV_per_Å2": 22.6}, {"to": "1 In", "distance_Å": 2.43, "stretching_constant_eV_per_Å2": 10.8}, {"to": "1 In", "distance_Å": 2.71, "stretching_constant_eV_per_Å2": 4.6}, {"to": "1 In", "distance_Å": 3.47, "stretching_constant_eV_per_Å2": 0.7}, {"to": "1 In", "distance_Å": 3.82, "stretching_constant_eV_per_Å2": 0.5}], "O's_neighbours_in_the_pure_crystal": [{"to": "1 In", "distance_Å": 2.13, "stretching_constant_eV_per_Å2": 5.9}, {"to": "1 In", "distance_Å": 2.18, "stretching_constant_eV_per_Å2": 4.2}, {"to": "1 In", "distance_Å": 2.21, "stretching_constant_eV_per_Å2": 3.4}, {"to": "1 In", "distance_Å": 2.22, "stretching_constant_eV_per_Å2": 3.3}], "principal_stiffnesses_against_moving_that_atom_alone_eV_per_Å2": {"P": [18.1, 27.0, 34.7], "O in the pure crystal": [9.1, 10.1, 16.7]}}, "PBEsol": {"mean_conductivity_at_300_K_without_free_carriers_W_per_m_K": {"pure": 12.2, "1e17 per cm³": 12.2, "1e18 per cm³": 12.0, "1e19 per cm³": 10.4, "1e20 per cm³": 6.28, "1e21 per cm³": 2.87}, "defects_per_cm3_that_lower_it_by": {"a tenth": 6e+18, "half": 1.1e+20}, "with_1e20_defects_per_cm3": {"fall_at_300_K_percent": 49, "added_thermal_resistivity_at_300_K_m_K_per_kW": 77, "conductivity_at_300_K_with_part_of_the_scattering_W_per_m_K": {"the change of mass alone": 12.2, "the change of the bonds alone": 6.31}, "other_conductivities_W_per_m_K": {"at 200 K": {"pure": 21.1, "with_defects": 8.41}, "at 400 K": {"pure": 8.81, "with_defects": 5.2}, "at 600 K": {"pure": 5.85, "with_defects": 4.01}, "with boundaries that limit free paths to 20 nm, at 300 K": {"pure": 3.67, "with_defects": 2.57}, "with boundaries that limit free paths to 100 nm, at 300 K": {"pure": 6.1, "with_defects": 3.37}, "with boundaries that limit free paths to 1000 nm, at 300 K": {"pure": 9.62, "with_defects": 4.61}}, "below_which_half_of_the_heat_is_carried_by_relaxation_times_at_300_K": {"frequency_THz": {"pure": 1.5}, "free_path_nm": {"pure": 130}}, "mean_scattering_rates_of_phonons_at_300_K_per_ns": {"0.5 THz": {"by_the_defects": 0.61, "by_their_mass_alone": 0.00029, "by_their_bonds_alone": 0.61, "in_the_pure_crystal": 4.2}, "1 THz": {"by_the_defects": 15, "by_their_mass_alone": 0.0044, "by_their_bonds_alone": 15, "in_the_pure_crystal": 14}, "1.5 THz": {"by_the_defects": 180, "by_their_mass_alone": 0.022, "by_their_bonds_alone": 170, "in_the_pure_crystal": 31}, "2 THz": {"by_the_defects": 240, "by_their_mass_alone": 0.073, "by_their_bonds_alone": 230, "in_the_pure_crystal": 56}, "3 THz": {"by_the_defects": 170, "by_their_mass_alone": 0.25, "by_their_bonds_alone": 170, "in_the_pure_crystal": 120}, "4 THz": {"by_the_defects": 170, "by_their_mass_alone": 0.33, "by_their_bonds_alone": 160, "in_the_pure_crystal": 190}}}, "lowest_resonance": {"frequency_THz": 1.6}, "the_guest's_neighbours": [{"to": "2 O", "distance_Å": 1.64, "stretching_constant_eV_per_Å2": 19.5}, {"to": "1 In", "distance_Å": 2.46, "stretching_constant_eV_per_Å2": 8.8}, {"to": "1 In", "distance_Å": 2.75, "stretching_constant_eV_per_Å2": 3.6}, {"to": "1 In", "distance_Å": 3.47, "stretching_constant_eV_per_Å2": 0.4}, {"to": "1 In", "distance_Å": 3.8, "stretching_constant_eV_per_Å2": 0.3}], "O's_neighbours_in_the_pure_crystal": [{"to": "1 In", "distance_Å": 2.14, "stretching_constant_eV_per_Å2": 5.8}, {"to": "1 In", "distance_Å": 2.19, "stretching_constant_eV_per_Å2": 4.2}, {"to": "1 In", "distance_Å": 2.21, "stretching_constant_eV_per_Å2": 3.5}, {"to": "1 In", "distance_Å": 2.23, "stretching_constant_eV_per_Å2": 3.3}], "principal_stiffnesses_against_moving_that_atom_alone_eV_per_Å2": {"P": [14.7, 23.1, 31.0], "O in the pure crystal": [8.4, 9.3, 15.6]}}}, "agreement": "At 300 K, 1e20 of these defects per cm³ lower the mean conductivity by 44% in r²SCAN, 40% in HSE06 and 49% in PBEsol. So the methods roughly agree on the added resistivity, whose largest value is 1.41 times the smallest. Beside that of the O that it replaces, the guest's mean stiffness is 110% higher in r²SCAN, 122% higher in HSE06 and 107% higher in PBEsol. In every method the change of the bonds alone scatters more than that of mass. The lowest resonance is at 1.8 THz in r²SCAN, 2.0 THz in HSE06 and 1.6 THz in PBEsol.", "structure": {"host": {"cell_in_Å": {"r²SCAN": {"a": 10.176}, "HSE06": {"a": 10.151}, "PBEsol": {"a": 10.17}}, "sites_in_r²SCAN": [["In", "8a", 0.0, 0.0, 0.0], ["In", "24d", 0.2838, 0.0, 0.25], ["O", "48e", 0.0954, 0.1402, 0.6321]], "starting_structure": "a measured one from the Crystallography Open Database"}, "the_guest's_place_in_r²SCAN_as_fractions_of_the_cell": [0.952, 0.069, 0.573], "nearby_atoms_in_r²SCAN_in_Å_from_the_guest_with_x_along_a_and_y_in_the_plane_of_a_and_b": [["P", 0.0, 0.0, 0.0], ["O", -0.85, -1.27, 0.56], ["O", -0.78, 0.65, -1.28], ["In", 1.48, -1.37, -1.41], ["In", 0.35, 1.79, 2.1], ["O", -0.39, -2.16, -2.16], ["O", 2.08, -2.28, 0.44], ["O", -0.48, 3.06, 0.59], ["O", 2.02, 0.46, -2.38], ["O", -0.93, 0.2, 3.02], ["In", -2.49, -0.66, 1.86], ["In", -2.1, 2.28, -0.69], ["O", -3.19, 0.68, 0.23], ["In", 2.75, -0.83, 1.88], ["In", 0.52, 1.91, -2.93], ["In", -2.0, -2.85, -0.76]]}, "notes": {"on all the methods": ["These values are for this defect alone, spread at random, with no clusters or precipitates. The higher concentrations may be far more than the crystal can dissolve.", "A charged defect comes with free carriers or with other defects that balance its charge, and their own scattering is left out, as is any heat that carriers conduct. For a shallow dopant, the free carriers can scatter more than the dopant does.", "The charge's pull on the ions is included only within the supercell. In 16 tests in r²SCAN, carrying it on to 11 Å by Coulomb's law typically raised the added resistivity by about 10% (from −4 to +21%), so it's probably a little low here, unless other charges screen that pull. The rates at the lowest frequencies typically rose by half, and at most nearly threefold, while some others fell. In 56 more tests it moved the lowest resonance by over 10% in about a tenth, and at most by a factor of two.", "In r²SCAN the guest has moved 1.7 Å off the site of the O that it replaces, so it isn't a plain substitution, and is more like an interstitial beside a vacancy.", "Spin–orbit coupling is left out.", "In r²SCAN, the added resistivity at 1e20 per cm³ changes by 3.9% without the finest mesh of wavevectors, by relaxation times.", "The pure crystal's own force constants and scattering rates were calculated once beforehand, in 3,267 core-hours, which the runs below leave out.", "VASP prints its BRMIX warning once in a charged cell's first, rough run, since that starts from neutral atoms' density. That one is harmless."]}, "run_times": ["r²SCAN relaxation in VASP, 2 runs (80 atoms): 549 to 1,504 s each on 16 vCPUs (AMD EPYC).", "r²SCAN force constants in VASP, 8 runs (80 atoms): 1,821 to 3,564 s each on 16 vCPUs (AMD EPYC, Intel Xeon).", "the change in the force constants, and the supercell's stability, 10 runs: 1 to 3 s each on 4 vCPUs (AMD EPYC, Intel Xeon).", "r²SCAN relaxation in VASP, 3 runs (160 atoms): 1,128 to 1,887 s each on 32 vCPUs (AMD EPYC, Intel Xeon).", "r²SCAN force constants in VASP, 27 runs (160 atoms): 2,227 to 6,814 s each on 32 vCPUs (AMD EPYC, Intel Xeon).", "the T-matrix, and the Boltzmann equation in phono3py, 3 runs: 256 to 343 s each on 16 vCPUs (AMD EPYC, Intel Xeon).", "the scattering's phase shifts, for any resonances, 3 runs: 111 to 143 s each on 16 vCPUs (AMD EPYC, Intel Xeon).", "HSE06 relaxation in VASP, 2 runs (80 atoms): 608 to 1,755 s each on 32 vCPUs (AMD EPYC).", "HSE06 force constants in VASP, 16 runs (80 atoms): 1,437 to 2,477 s each on 32 vCPUs (AMD EPYC, Intel Xeon).", "PBEsol relaxation in VASP (80 atoms): 555 s on 16 vCPUs (AMD EPYC).", "PBEsol force constants in VASP, 3 runs (80 atoms): 684 to 3,330 s each on 16 vCPUs (AMD EPYC)."]}